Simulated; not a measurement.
{"material": "amorphous La₀.₅Sc₀.₅O₀.₉₁N₀.₃₉ on GaN", "family": "amorphous insulators on GaN and silicon carbide", "design": {"channel": "GaN", "host": "La", "guest": "Sc", "share": 0.5, "nitrogen": 0.3}, "what": "one periodic stack of amorphous La₀.₅Sc₀.₅O₀.₉₁N₀.₃₉ and GaN(0001), with two interfaces", "formula": "Ga120La23Sc23H18N140O48", "method": "Quenched from the melt with the learned potential PET-MAD, and partly relaxed in r²SCAN with the channel's inner planes held. The barriers use this stack's line-up, HSE06 edges for the channel, and dielectric-dependent PBE0 edges for the vibrating glass. The channel is two mirrored halves, whose backs are capped with hydrogen and face each other across a gap.", "check_against_measurements": {"summary": "Barriers for holes were compared with 18 photoemission values from three groups, mostly of simple oxides on GaN. A change of insulator within one group's values was 0.63 eV off, against 1.03 eV for predicting no change, but among the metal oxides alone it was hardly better than predicting no change. Barriers for electrons failed the same check (1.6 eV off, no better than no change), and oxynitrides, the interface's own dipole and the other properties are unchecked.", "properties": {"barrier for holes": {"bar": "missed, with an error in a change of 0.63 eV, where 0.5 was allowed and predicting no change gives 1.03", "least_change_taken_as_resolved": "0.65 eV"}}, "failed": {"barrier for electrons": "an error in a change of 1.63 eV, against a bar of 0.50 and 1.60 for predicting no change"}}, "known_limit": "Against 12 measured cases on GaN and SiC, ten of this method's conduction edges were within about 0.8 eV, as often high as low. MgO's was about 3 eV too low, and that of an oxide of Al and Ti 1.5 eV too high. So a change in the barrier for electrons between insulators was no better than predicting none.", "caveats": ["By our own rule, a cell is partly crystallised if its cations' strongest Bragg peak is over half a perfect crystal's. Glassy ones have 0.15 to 0.4 of it, and some lie between.", "The hybrid's gaps of these glasses can miss those of real films by about 2 eV either way. Silica's is 9.9 eV against a measured 8.9 (Afanas'ev and Stesmans, 2000), and MgO's barriers on GaN are 2.3 eV for holes and 0.1 for electrons, against a measured 1.2 and 2.8 (Supardan and colleagues, 2019)."], "against_photoemission": "This very pair wasn't compared. In the check's La₂O₃ on GaN, the barrier for holes is 0.97 eV below one group's measured value. Nitrogen moves the valence edge, and this design may miss by another amount.", "quench_ps": 13.8, "partly_crystallised": false, "strongest_bragg_peak_of_the_cations": 0.326, "barriers_ev": {"electrons": 1.581, "holes": -1.133}, "r2scan_gap_at_one_k_point_ev": 0.774, "largest_force_left_ev_angstrom": 0.143, "structure_from_learned_potential": {"lattice_angstrom": [[9.567, 5.524, 0.0], [-9.567, 5.524, 0.0], [0.0, 0.0, 48.535]], "sites_fractional": [["Ga", 0.0008, 0.506, 0.5792], ["Ga", 0.1729, 0.8398, 0.5686], ["Ga", 0.0058, 0.0007, 0.5775], ["Ga", 0.1709, 0.338, 0.5773], ["Ga", 0.3356, 0.6758, 0.5809], ["Ga", 0.3351, 0.1715, 0.58], ["Ga", 0.5036, 0.5044, 0.5785], ["Ga", 0.6624, 0.8339, 0.5793], ["Ga", 0.5086, 0.0076, 0.5785], ["Ga", 0.6693, 0.3402, 0.5791], ["Ga", 0.8368, 0.672, 0.5803], ["Ga", 0.8354, 0.1675, 0.5688], ["N", 0.1674, 0.6681, 0.5645], ["N", 0.3416, 0.007, 0.5645], ["N", 0.1673, 0.1695, 0.5643], ["N", 0.337, 0.5081, 0.5658], ["N", 0.5013, 0.8385, 0.5648], ["N", 0.5023, 0.3366, 0.5652], ["N", 0.6716, 0.6729, 0.5657], ["N", 0.8348, 0.9987, 0.5654], ["N", 0.6712, 0.1754, 0.5641], ["N", 0.8355, 0.5058, 0.5656], ["N", 0.0011, 0.8334, 0.564], ["N", 0.0023, 0.3392, 0.5649], ["Ga", 0.1673, 0.6644, 0.5237], ["Ga", 0.337, 0.0038, 0.5236], ["Ga", 0.1674, 0.1672, 0.5245], ["Ga", 0.335, 0.5019, 0.5252], ["Ga", 0.4998, 0.8333, 0.5249], ["Ga", 0.5002, 0.3341, 0.525], ["Ga", 0.6672, 0.667, 0.5251], ["Ga", 0.8329, 0.9967, 0.5237], ["Ga", 0.6648, 0.1681, 0.5234], ["Ga", 0.8333, 0.5009, 0.5252], ["Ga", 0.9973, 0.8323, 0.5233], ["Ga", 0.0029, 0.3365, 0.5235], ["N", 0.0, 0.5, 0.5114], ["N", 0.1667, 0.8333, 0.5114], ["N", 0.0, 0.0, 0.5114], ["N", 0.1667, 0.3333, 0.5114], ["N", 0.3333, 0.6667, 0.5114], ["N", 0.3333, 0.1667, 0.5114], ["N", 0.5, 0.5, 0.5114], ["N", 0.6667, 0.8333, 0.5114], ["N", 0.5, 0.0, 0.5114], ["N", 0.6667, 0.3333, 0.5114], ["N", 0.8333, 0.6667, 0.5114], ["N", 0.8333, 0.1667, 0.5114], ["Ga", 0.0, 0.5, 0.4711], ["Ga", 0.1667, 0.8333, 0.4711], ["Ga", 0.0, 0.0, 0.4711], ["Ga", 0.1667, 0.3333, 0.4711], ["Ga", 0.3333, 0.6667, 0.4711], ["Ga", 0.3333, 0.1667, 0.4711], ["Ga", 0.5, 0.5, 0.4711], ["Ga", 0.6667, 0.8333, 0.4711], ["Ga", 0.5, 0.0, 0.4711], ["Ga", 0.6667, 0.3333, 0.4711], ["Ga", 0.8333, 0.6667, 0.4711], ["Ga", 0.8333, 0.1667, 0.4711], ["N", 0.1667, 0.6667, 0.4579], ["N", 0.3333, 1.0, 0.4579], ["N", 0.1667, 0.1667, 0.4579], ["N", 0.3333, 0.5, 0.4579], ["N", 0.5, 0.8333, 0.4579], ["N", 0.5, 0.3333, 0.4579], ["N", 0.6667, 0.6667, 0.4579], ["N", 0.8333, 1.0, 0.4579], ["N", 0.6667, 0.1667, 0.4579], ["N", 0.8333, 0.5, 0.4579], ["N", 0.0, 0.8333, 0.4579], ["N", 1.0, 0.3333, 0.4579], ["Ga", 0.1667, 0.6667, 0.4176], ["Ga", 0.3333, 1.0, 0.4176], ["Ga", 0.1667, 0.1667, 0.4176], ["Ga", 0.3333, 0.5, 0.4176], ["Ga", 0.5, 0.8333, 0.4176], ["Ga", 0.5, 0.3333, 0.4176], ["Ga", 0.6667, 0.6667, 0.4176], ["Ga", 0.8333, 1.0, 0.4176], ["Ga", 0.6667, 0.1667, 0.4176], ["Ga", 0.8333, 0.5, 0.4176], ["Ga", 0.0, 0.8333, 0.4176], ["Ga", 1.0, 0.3333, 0.4176], ["N", 0.0, 0.5, 0.4044], ["N", 0.1667, 0.8333, 0.4044], ["N", 0.0, 0.0, 0.4044], ["N", 0.1667, 0.3333, 0.4044], ["N", 0.3333, 0.6667, 0.4044], ["N", 0.3333, 0.1667, 0.4044], ["N", 0.5, 0.5, 0.4044], ["N", 0.6667, 0.8333, 0.4044], ["N", 0.5, 0.0, 0.4044], ["N", 0.6667, 0.3333, 0.4044], ["N", 0.8333, 0.6667, 0.4044], ["N", 0.8333, 0.1667, 0.4044], ["Ga", 0.0, 0.5, 0.364], ["Ga", 0.1667, 0.8333, 0.364], ["Ga", 0.0, 0.0, 0.364], ["Ga", 0.1667, 0.3333, 0.364], ["Ga", 0.3333, 0.6667, 0.364], ["Ga", 0.3333, 0.1667, 0.364], ["Ga", 0.5, 0.5, 0.364], ["Ga", 0.6667, 0.8333, 0.364], ["Ga", 0.5, 0.0, 0.364], ["Ga", 0.6667, 0.3333, 0.364], ["Ga", 0.8333, 0.6667, 0.364], ["Ga", 0.8333, 0.1667, 0.364], ["N", 0.1667, 0.6667, 0.3509], ["N", 0.3333, 1.0, 0.3509], ["N", 0.1667, 0.1667, 0.3509], ["N", 0.3333, 0.5, 0.3509], ["N", 0.5, 0.8333, 0.3509], ["N", 0.5, 0.3333, 0.3509], ["N", 0.6667, 0.6667, 0.3509], ["N", 0.8333, 1.0, 0.3509], ["N", 0.6667, 0.1667, 0.3509], ["N", 0.8333, 0.5, 0.3509], ["N", 0.0, 0.8333, 0.3509], ["N", 1.0, 0.3333, 0.3509], ["H", 0.3333, 1.0, 0.3298], ["H", 0.1667, 0.1667, 0.3298], ["H", 0.3333, 0.5, 0.3298], ["H", 0.5, 0.8333, 0.3298], ["H", 0.6667, 0.6667, 0.3298], ["H", 0.6667, 0.1667, 0.3298], ["H", 0.8333, 0.5, 0.3298], ["H", 0.0, 0.8333, 0.3298], ["H", 1.0, 0.3333, 0.3298], ["Ga", 0.998, 0.5083, 0.0013], ["Ga", 0.1625, 0.8317, 0.0065], ["Ga", 0.001, 0.9984, 0.0002], ["Ga", 0.1673, 0.3267, 0.9981], ["Ga", 0.3283, 0.6615, 0.9994], ["Ga", 0.3368, 0.1728, 0.9998], ["Ga", 0.5147, 0.5015, 0.0016], ["Ga", 0.6672, 0.839, 0.0005], ["Ga", 0.4967, 0.9975, 0.9951], ["Ga", 0.6619, 0.3502, 0.0006], ["Ga", 0.8106, 0.6474, 0.0025], ["Ga", 0.8344, 0.1817, 0.9987], ["N", 0.1681, 0.6682, 0.0144], ["N", 0.3321, 0.0002, 0.0111], ["N", 0.1664, 0.1631, 0.0135], ["N", 0.3374, 0.4968, 0.011], ["N", 0.4959, 0.8341, 0.0118], ["N", 0.494, 0.3302, 0.0164], ["N", 0.665, 0.6763, 0.0156], ["N", 0.8357, 0.0099, 0.0117], ["N", 0.6598, 0.1722, 0.01], ["N", 0.833, 0.4979, 0.0162], ["N", 0.9885, 0.8222, 0.0122], ["N", 0.0059, 0.3418, 0.0121], ["Ga", 0.1671, 0.6653, 0.0547], ["Ga", 0.336, 0.0024, 0.0534], ["Ga", 0.1674, 0.1671, 0.0535], ["Ga", 0.3338, 0.4989, 0.0527], ["Ga", 0.4993, 0.8337, 0.0527], ["Ga", 0.4994, 0.3328, 0.0552], ["Ga", 0.6659, 0.668, 0.055], ["Ga", 0.8336, 0.0017, 0.0529], ["Ga", 0.6655, 0.1674, 0.0522], ["Ga", 0.8334, 0.4991, 0.0553], ["Ga", 0.9971, 0.8321, 0.0542], ["Ga", 0.0011, 0.334, 0.053], ["N", 0.0, 0.5, 0.0667], ["N", 0.1667, 0.8333, 0.0667], ["N", 0.0, 0.0, 0.0667], ["N", 0.1667, 0.3333, 0.0667], ["N", 0.3333, 0.6667, 0.0667], ["N", 0.3333, 0.1667, 0.0667], ["N", 0.5, 0.5, 0.0667], ["N", 0.6667, 0.8333, 0.0667], ["N", 0.5, 0.0, 0.0667], ["N", 0.6667, 0.3333, 0.0667], ["N", 0.8333, 0.6667, 0.0667], ["N", 0.8333, 0.1667, 0.0667], ["Ga", 0.0, 0.5, 0.107], ["Ga", 0.1667, 0.8333, 0.107], ["Ga", 0.0, 0.0, 0.107], ["Ga", 0.1667, 0.3333, 0.107], ["Ga", 0.3333, 0.6667, 0.107], ["Ga", 0.3333, 0.1667, 0.107], ["Ga", 0.5, 0.5, 0.107], ["Ga", 0.6667, 0.8333, 0.107], ["Ga", 0.5, 0.0, 0.107], ["Ga", 0.6667, 0.3333, 0.107], ["Ga", 0.8333, 0.6667, 0.107], ["Ga", 0.8333, 0.1667, 0.107], ["N", 0.1667, 0.6667, 0.1202], ["N", 0.3333, 1.0, 0.1202], ["N", 0.1667, 0.1667, 0.1202], ["N", 0.3333, 0.5, 0.1202], ["N", 0.5, 0.8333, 0.1202], ["N", 0.5, 0.3333, 0.1202], ["N", 0.6667, 0.6667, 0.1202], ["N", 0.8333, 1.0, 0.1202], ["N", 0.6667, 0.1667, 0.1202], ["N", 0.8333, 0.5, 0.1202], ["N", 0.0, 0.8333, 0.1202], ["N", 1.0, 0.3333, 0.1202], ["Ga", 0.1667, 0.6667, 0.1605], ["Ga", 0.3333, 1.0, 0.1605], ["Ga", 0.1667, 0.1667, 0.1605], ["Ga", 0.3333, 0.5, 0.1605], ["Ga", 0.5, 0.8333, 0.1605], ["Ga", 0.5, 0.3333, 0.1605], ["Ga", 0.6667, 0.6667, 0.1605], ["Ga", 0.8333, 1.0, 0.1605], ["Ga", 0.6667, 0.1667, 0.1605], ["Ga", 0.8333, 0.5, 0.1605], ["Ga", 0.0, 0.8333, 0.1605], ["Ga", 1.0, 0.3333, 0.1605], ["N", 0.0, 0.5, 0.1737], ["N", 0.1667, 0.8333, 0.1737], ["N", 0.0, 0.0, 0.1737], ["N", 0.1667, 0.3333, 0.1737], ["N", 0.3333, 0.6667, 0.1737], ["N", 0.3333, 0.1667, 0.1737], ["N", 0.5, 0.5, 0.1737], ["N", 0.6667, 0.8333, 0.1737], ["N", 0.5, 0.0, 0.1737], ["N", 0.6667, 0.3333, 0.1737], ["N", 0.8333, 0.6667, 0.1737], ["N", 0.8333, 0.1667, 0.1737], ["Ga", 0.0, 0.5, 0.214], ["Ga", 0.1667, 0.8333, 0.214], ["Ga", 0.0, 0.0, 0.214], ["Ga", 0.1667, 0.3333, 0.214], ["Ga", 0.3333, 0.6667, 0.214], ["Ga", 0.3333, 0.1667, 0.214], ["Ga", 0.5, 0.5, 0.214], ["Ga", 0.6667, 0.8333, 0.214], ["Ga", 0.5, 0.0, 0.214], ["Ga", 0.6667, 0.3333, 0.214], ["Ga", 0.8333, 0.6667, 0.214], ["Ga", 0.8333, 0.1667, 0.214], ["N", 0.1667, 0.6667, 0.2272], ["N", 0.3333, 1.0, 0.2272], ["N", 0.1667, 0.1667, 0.2272], ["N", 0.3333, 0.5, 0.2272], ["N", 0.5, 0.8333, 0.2272], ["N", 0.5, 0.3333, 0.2272], ["N", 0.6667, 0.6667, 0.2272], ["N", 0.8333, 1.0, 0.2272], ["N", 0.6667, 0.1667, 0.2272], ["N", 0.8333, 0.5, 0.2272], ["N", 0.0, 0.8333, 0.2272], ["N", 1.0, 0.3333, 0.2272], ["H", 0.3333, 1.0, 0.2483], ["H", 0.1667, 0.1667, 0.2483], ["H", 0.3333, 0.5, 0.2483], ["H", 0.5, 0.8333, 0.2483], ["H", 0.6667, 0.6667, 0.2483], ["H", 0.6667, 0.1667, 0.2483], ["H", 0.8333, 0.5, 0.2483], ["H", 0.0, 0.8333, 0.2483], ["H", 1.0, 0.3333, 0.2483], ["O", 0.6711, 0.8376, 0.9623], ["N", 0.0241, 0.1971, 0.8466], ["Sc", 0.8236, 0.6353, 0.76], ["La", 0.3328, 0.5222, 0.6418], ["O", 0.3025, 0.6506, 0.8508], ["N", 0.0862, 0.7216, 0.6824], ["Sc", 0.1953, 0.6888, 0.7649], ["Sc", 0.6299, 0.5072, 0.7022], ["La", 0.4434, 0.6079, 0.8825], ["La", 0.4741, 0.1617, 0.6465], ["La", 0.6815, 0.7308, 0.8148], ["O", 0.4906, 0.5934, 0.9298], ["Sc", 0.6739, 0.512, 0.6359], ["O", 0.0118, 0.9728, 0.6147], ["O", 0.1867, 0.9568, 0.9216], ["N", 0.5981, 0.3649, 0.8502], ["N", 0.6593, 0.4982, 0.9735], ["N", 0.8104, 0.5474, 0.7217], ["O", 0.0411, 0.1006, 0.9078], ["Sc", 0.4781, 0.4114, 0.9394], ["O", 0.7342, 0.2225, 0.8042], ["La", 0.6338, 0.9935, 0.8707], ["O", 0.5716, 0.392, 0.6685], ["O", 0.5551, 0.8366, 0.7991], ["La", 0.8744, 0.2866, 0.6357], ["La", 0.937, 0.0703, 0.7469], ["La", 0.3129, 0.2021, 0.7125], ["O", 0.1504, 0.2951, 0.9604], ["Sc", 0.351, 0.6785, 0.8118], ["N", 0.124, 0.2784, 0.7257], ["O", 0.3435, 0.9083, 0.6543], ["N", 0.3192, 0.1584, 0.6174], ["O", 0.7486, 0.0956, 0.9067], ["La", 0.2762, 0.3775, 0.7705], ["Sc", 0.6634, 0.1191, 0.7003], ["La", 0.3279, 0.8402, 0.7001], ["O", 0.3303, 0.9049, 0.7492], ["O", 0.5596, 0.0463, 0.6151], ["N", 0.2706, 0.8204, 0.8029], ["La", 0.1264, 0.7425, 0.6358], ["Sc", 0.7831, 0.4843, 0.8778], ["La", 0.8266, 0.8877, 0.6461], ["N", 0.4849, 0.0866, 0.8902], ["O", 0.4963, 0.9794, 0.9565], ["O", 0.6821, 0.3502, 0.6177], ["O", 0.359, 0.3978, 0.8616], ["Sc", 0.7394, 0.4001, 0.8193], ["N", 0.1932, 0.5222, 0.7883], ["Sc", 0.1627, 0.2608, 0.8783], ["Sc", 0.1234, 0.5964, 0.8688], ["O", 0.6127, 0.953, 0.6751], ["O", 0.8448, 0.6797, 0.619], ["La", 0.9874, 0.3253, 0.8151], ["O", 0.4739, 0.1147, 0.6996], ["O", 0.2988, 0.6481, 0.9617], ["O", 0.1904, 0.8038, 0.877], ["O", 0.6505, 0.8448, 0.6173], ["Sc", 0.0247, 0.2087, 0.6861], ["Sc", 0.3305, 0.9129, 0.9082], ["O", 0.9878, 0.5538, 0.9648], ["La", 0.3152, 0.9867, 0.8374], ["N", 0.2435, 0.1234, 0.8607], ["N", 0.7822, 0.5848, 0.8009], ["N", 0.3269, 0.7019, 0.619], ["Sc", 0.0035, 0.7009, 0.8119], ["Sc", 0.4285, 0.3538, 0.8277], ["La", 0.9634, 0.8094, 0.7088], ["O", 0.1619, 0.3338, 0.6151], ["O", 0.192, 0.1711, 0.6729], ["O", 0.0515, 0.1865, 0.7874], ["O", 0.2122, 0.6156, 0.727], ["Sc", 0.2796, 0.4943, 0.7086], ["Sc", 0.4971, 0.8751, 0.6379], ["Sc", 0.1491, 0.1588, 0.6321], ["O", 0.3247, 0.2896, 0.9128], ["O", 0.8473, 0.675, 0.8926], ["O", 0.0059, 0.5104, 0.6173], ["La", 0.8495, 0.6074, 0.9374], ["N", 0.934, 0.5125, 0.844], ["N", 0.441, 0.4562, 0.7237], ["O", 0.9468, 0.1316, 0.6467], ["O", 0.3754, 0.2177, 0.9627], ["O", 0.6372, 0.7934, 0.8582], ["N", 0.8442, 0.2745, 0.6821], ["O", 0.8785, 0.4482, 0.9111], ["O", 0.131, 0.0101, 0.7381], ["La", 0.6359, 0.8096, 0.7111], ["O", 0.4114, 0.6734, 0.6848], ["O", 0.8411, 0.2137, 0.9605], ["N", 0.3118, 0.1745, 0.7997], ["O", 0.5201, 0.5151, 0.6166], ["O", 0.1678, 0.472, 0.8938], ["La", 0.0363, 0.9102, 0.88], ["O", 0.4601, 0.819, 0.9049], ["Sc", 0.4398, 0.2529, 0.8831], ["La", 0.859, 0.0324, 0.9402], ["La", 0.6458, 0.1992, 0.9311], ["Sc", 0.4836, 0.7676, 0.9438], ["O", 0.4592, 0.5352, 0.8085], ["La", 0.5569, 0.0166, 0.7756], ["Sc", 0.1117, 0.1038, 0.8216], ["O", 0.1491, 0.4216, 0.675], ["O", 0.7262, 0.693, 0.6802], ["O", 0.6097, 0.3935, 0.913], ["O", 0.8948, 0.9851, 0.6983], ["O", 0.0195, 0.9882, 0.9629], ["N", 0.6774, 0.0197, 0.736], ["La", 0.977, 0.4904, 0.7056], ["La", 0.0828, 0.4402, 0.9387], ["N", 0.0381, 0.889, 0.8262], ["Sc", 0.1983, 0.9484, 0.7713], ["Sc", 0.192, 0.1258, 0.9385], ["N", 0.0359, 0.7341, 0.7667], ["O", 0.7968, 0.7974, 0.7469]]}, "structure_after_r2scan": {"lattice_angstrom": [[9.567, 5.524, 0.0], [-9.567, 5.524, 0.0], [0.0, 0.0, 48.535]], "sites_fractional": [["Ga", 0.9991, 0.5028, 0.5792], ["Ga", 0.1714, 0.8374, 0.57], ["Ga", 0.0045, 0.9972, 0.5779], ["Ga", 0.1683, 0.3338, 0.5776], ["Ga", 0.3336, 0.6724, 0.581], ["Ga", 0.3343, 0.1703, 0.5805], ["Ga", 0.5028, 0.502, 0.5788], ["Ga", 0.6607, 0.8311, 0.5795], ["Ga", 0.5069, 0.0046, 0.5787], ["Ga", 0.6681, 0.3379, 0.5802], ["Ga", 0.8344, 0.6682, 0.5807], ["Ga", 0.8343, 0.166, 0.5698], ["N", 0.1658, 0.666, 0.5643], ["N", 0.34, 0.0046, 0.5647], ["N", 0.1656, 0.1661, 0.5642], ["N", 0.3353, 0.5041, 0.5658], ["N", 0.5002, 0.8362, 0.5647], ["N", 0.5022, 0.335, 0.5653], ["N", 0.6703, 0.6706, 0.5656], ["N", 0.8339, 0.9971, 0.5654], ["N", 0.67, 0.1731, 0.5643], ["N", 0.8335, 0.5028, 0.5655], ["N", 0.9996, 0.8302, 0.5639], ["N", 0.0011, 0.3368, 0.5646], ["Ga", 0.1671, 0.6646, 0.5241], ["Ga", 0.3365, 0.0033, 0.5242], ["Ga", 0.1673, 0.1669, 0.5248], ["Ga", 0.3347, 0.5013, 0.5255], ["Ga", 0.4996, 0.8331, 0.5252], ["Ga", 0.5004, 0.3339, 0.5255], ["Ga", 0.6671, 0.6667, 0.5255], ["Ga", 0.8329, 0.9968, 0.5243], ["Ga", 0.6649, 0.1682, 0.524], ["Ga", 0.8328, 0.5005, 0.5256], ["Ga", 0.9974, 0.8318, 0.5238], ["Ga", 0.0025, 0.3361, 0.524], ["N", 0.0, 0.5, 0.5114], ["N", 0.1667, 0.8333, 0.5114], ["N", 0.0, 0.0, 0.5114], ["N", 0.1667, 0.3333, 0.5114], ["N", 0.3333, 0.6667, 0.5114], ["N", 0.3333, 0.1667, 0.5114], ["N", 0.5, 0.5, 0.5114], ["N", 0.6667, 0.8333, 0.5114], ["N", 0.5, 0.0, 0.5114], ["N", 0.6667, 0.3333, 0.5114], ["N", 0.8333, 0.6667, 0.5114], ["N", 0.8333, 0.1667, 0.5114], ["Ga", 0.0, 0.5, 0.4711], ["Ga", 0.1667, 0.8333, 0.4711], ["Ga", 0.0, 0.0, 0.4711], ["Ga", 0.1667, 0.3333, 0.4711], ["Ga", 0.3333, 0.6667, 0.4711], ["Ga", 0.3333, 0.1667, 0.4711], ["Ga", 0.5, 0.5, 0.4711], ["Ga", 0.6667, 0.8333, 0.4711], ["Ga", 0.5, 0.0, 0.4711], ["Ga", 0.6667, 0.3333, 0.4711], ["Ga", 0.8333, 0.6667, 0.4711], ["Ga", 0.8333, 0.1667, 0.4711], ["N", 0.1667, 0.6667, 0.4579], ["N", 0.3333, 1.0, 0.4579], ["N", 0.1667, 0.1667, 0.4579], ["N", 0.3333, 0.5, 0.4579], ["N", 0.5, 0.8333, 0.4579], ["N", 0.5, 0.3333, 0.4579], ["N", 0.6667, 0.6667, 0.4579], ["N", 0.8333, 1.0, 0.4579], ["N", 0.6667, 0.1667, 0.4579], ["N", 0.8333, 0.5, 0.4579], ["N", 0.0, 0.8333, 0.4579], ["N", 1.0, 0.3333, 0.4579], ["Ga", 0.1667, 0.6667, 0.4176], ["Ga", 0.3333, 1.0, 0.4176], ["Ga", 0.1667, 0.1667, 0.4176], ["Ga", 0.3333, 0.5, 0.4176], ["Ga", 0.5, 0.8333, 0.4176], ["Ga", 0.5, 0.3333, 0.4176], ["Ga", 0.6667, 0.6667, 0.4176], ["Ga", 0.8333, 1.0, 0.4176], ["Ga", 0.6667, 0.1667, 0.4176], ["Ga", 0.8333, 0.5, 0.4176], ["Ga", 0.0, 0.8333, 0.4176], ["Ga", 1.0, 0.3333, 0.4176], ["N", 0.0, 0.5, 0.4044], ["N", 0.1667, 0.8333, 0.4044], ["N", 0.0, 0.0, 0.4044], ["N", 0.1667, 0.3333, 0.4044], ["N", 0.3333, 0.6667, 0.4044], ["N", 0.3333, 0.1667, 0.4044], ["N", 0.5, 0.5, 0.4044], ["N", 0.6667, 0.8333, 0.4044], ["N", 0.5, 0.0, 0.4044], ["N", 0.6667, 0.3333, 0.4044], ["N", 0.8333, 0.6667, 0.4044], ["N", 0.8333, 0.1667, 0.4044], ["Ga", 0.0, 0.5, 0.364], ["Ga", 0.1667, 0.8333, 0.364], ["Ga", 0.0, 0.0, 0.364], ["Ga", 0.1667, 0.3333, 0.364], ["Ga", 0.3333, 0.6667, 0.364], ["Ga", 0.3333, 0.1667, 0.364], ["Ga", 0.5, 0.5, 0.364], ["Ga", 0.6667, 0.8333, 0.364], ["Ga", 0.5, 0.0, 0.364], ["Ga", 0.6667, 0.3333, 0.364], ["Ga", 0.8333, 0.6667, 0.364], ["Ga", 0.8333, 0.1667, 0.364], ["N", 0.1667, 0.6667, 0.3509], ["N", 0.3333, 1.0, 0.3509], ["N", 0.1667, 0.1667, 0.3509], ["N", 0.3333, 0.5, 0.3509], ["N", 0.5, 0.8333, 0.3509], ["N", 0.5, 0.3333, 0.3509], ["N", 0.6667, 0.6667, 0.3509], ["N", 0.8333, 1.0, 0.3509], ["N", 0.6667, 0.1667, 0.3509], ["N", 0.8333, 0.5, 0.3509], ["N", 0.0, 0.8333, 0.3509], ["N", 1.0, 0.3333, 0.3509], ["H", 0.3333, 1.0, 0.3298], ["H", 0.1667, 0.1667, 0.3298], ["H", 0.3333, 0.5, 0.3298], ["H", 0.5, 0.8333, 0.3298], ["H", 0.6667, 0.6667, 0.3298], ["H", 0.6667, 0.1667, 0.3298], ["H", 0.8333, 0.5, 0.3298], ["H", 0.0, 0.8333, 0.3298], ["H", 1.0, 0.3333, 0.3298], ["Ga", 0.9971, 0.5054, 0.0008], ["Ga", 0.1616, 0.8291, 0.0057], ["Ga", 0.0021, 0.9955, 1.0], ["Ga", 0.1641, 0.3221, 0.9979], ["Ga", 0.3286, 0.6587, 0.0001], ["Ga", 0.3372, 0.1704, 1.0], ["Ga", 0.515, 0.4993, 0.0007], ["Ga", 0.6683, 0.8367, 0.9998], ["Ga", 0.4961, 0.9931, 0.9964], ["Ga", 0.6623, 0.3491, 1.0], ["Ga", 0.8101, 0.6445, 0.0015], ["Ga", 0.8325, 0.1802, 0.9981], ["N", 0.1675, 0.6662, 0.0144], ["N", 0.3312, 0.9972, 0.0118], ["N", 0.1666, 0.1607, 0.0137], ["N", 0.3362, 0.4925, 0.0112], ["N", 0.497, 0.8303, 0.0125], ["N", 0.4948, 0.3293, 0.0163], ["N", 0.6648, 0.6736, 0.0153], ["N", 0.8363, 0.0087, 0.0114], ["N", 0.6591, 0.1704, 0.0106], ["N", 0.8331, 0.4963, 0.0161], ["N", 0.9883, 0.8197, 0.0126], ["N", 0.0041, 0.3392, 0.0122], ["Ga", 0.1668, 0.6652, 0.0544], ["Ga", 0.3354, 0.0017, 0.0532], ["Ga", 0.1674, 0.1669, 0.0533], ["Ga", 0.3339, 0.4979, 0.0523], ["Ga", 0.4997, 0.8332, 0.0528], ["Ga", 0.4996, 0.333, 0.0548], ["Ga", 0.6659, 0.6677, 0.0545], ["Ga", 0.8337, 0.0018, 0.0524], ["Ga", 0.6653, 0.1676, 0.052], ["Ga", 0.8333, 0.4991, 0.0549], ["Ga", 0.9969, 0.8314, 0.0538], ["Ga", 0.0007, 0.3338, 0.0526], ["N", 0.0, 0.5, 0.0667], ["N", 0.1667, 0.8333, 0.0667], ["N", 0.0, 0.0, 0.0667], ["N", 0.1667, 0.3333, 0.0667], ["N", 0.3333, 0.6667, 0.0667], ["N", 0.3333, 0.1667, 0.0667], ["N", 0.5, 0.5, 0.0667], ["N", 0.6667, 0.8333, 0.0667], ["N", 0.5, 0.0, 0.0667], ["N", 0.6667, 0.3333, 0.0667], ["N", 0.8333, 0.6667, 0.0667], ["N", 0.8333, 0.1667, 0.0667], ["Ga", 0.0, 0.5, 0.107], ["Ga", 0.1667, 0.8333, 0.107], ["Ga", 0.0, 0.0, 0.107], ["Ga", 0.1667, 0.3333, 0.107], ["Ga", 0.3333, 0.6667, 0.107], ["Ga", 0.3333, 0.1667, 0.107], ["Ga", 0.5, 0.5, 0.107], ["Ga", 0.6667, 0.8333, 0.107], ["Ga", 0.5, 0.0, 0.107], ["Ga", 0.6667, 0.3333, 0.107], ["Ga", 0.8333, 0.6667, 0.107], ["Ga", 0.8333, 0.1667, 0.107], ["N", 0.1667, 0.6667, 0.1202], ["N", 0.3333, 1.0, 0.1202], ["N", 0.1667, 0.1667, 0.1202], ["N", 0.3333, 0.5, 0.1202], ["N", 0.5, 0.8333, 0.1202], ["N", 0.5, 0.3333, 0.1202], ["N", 0.6667, 0.6667, 0.1202], ["N", 0.8333, 1.0, 0.1202], ["N", 0.6667, 0.1667, 0.1202], ["N", 0.8333, 0.5, 0.1202], ["N", 0.0, 0.8333, 0.1202], ["N", 1.0, 0.3333, 0.1202], ["Ga", 0.1667, 0.6667, 0.1605], ["Ga", 0.3333, 1.0, 0.1605], ["Ga", 0.1667, 0.1667, 0.1605], ["Ga", 0.3333, 0.5, 0.1605], ["Ga", 0.5, 0.8333, 0.1605], ["Ga", 0.5, 0.3333, 0.1605], ["Ga", 0.6667, 0.6667, 0.1605], ["Ga", 0.8333, 1.0, 0.1605], ["Ga", 0.6667, 0.1667, 0.1605], ["Ga", 0.8333, 0.5, 0.1605], ["Ga", 0.0, 0.8333, 0.1605], ["Ga", 1.0, 0.3333, 0.1605], ["N", 0.0, 0.5, 0.1737], ["N", 0.1667, 0.8333, 0.1737], ["N", 0.0, 0.0, 0.1737], ["N", 0.1667, 0.3333, 0.1737], ["N", 0.3333, 0.6667, 0.1737], ["N", 0.3333, 0.1667, 0.1737], ["N", 0.5, 0.5, 0.1737], ["N", 0.6667, 0.8333, 0.1737], ["N", 0.5, 0.0, 0.1737], ["N", 0.6667, 0.3333, 0.1737], ["N", 0.8333, 0.6667, 0.1737], ["N", 0.8333, 0.1667, 0.1737], ["Ga", 0.0, 0.5, 0.214], ["Ga", 0.1667, 0.8333, 0.214], ["Ga", 0.0, 0.0, 0.214], ["Ga", 0.1667, 0.3333, 0.214], ["Ga", 0.3333, 0.6667, 0.214], ["Ga", 0.3333, 0.1667, 0.214], ["Ga", 0.5, 0.5, 0.214], ["Ga", 0.6667, 0.8333, 0.214], ["Ga", 0.5, 0.0, 0.214], ["Ga", 0.6667, 0.3333, 0.214], ["Ga", 0.8333, 0.6667, 0.214], ["Ga", 0.8333, 0.1667, 0.214], ["N", 0.1667, 0.6667, 0.2272], ["N", 0.3333, 1.0, 0.2272], ["N", 0.1667, 0.1667, 0.2272], ["N", 0.3333, 0.5, 0.2272], ["N", 0.5, 0.8333, 0.2272], ["N", 0.5, 0.3333, 0.2272], ["N", 0.6667, 0.6667, 0.2272], ["N", 0.8333, 1.0, 0.2272], ["N", 0.6667, 0.1667, 0.2272], ["N", 0.8333, 0.5, 0.2272], ["N", 0.0, 0.8333, 0.2272], ["N", 1.0, 0.3333, 0.2272], ["H", 0.3333, 1.0, 0.2483], ["H", 0.1667, 0.1667, 0.2483], ["H", 0.3333, 0.5, 0.2483], ["H", 0.5, 0.8333, 0.2483], ["H", 0.6667, 0.6667, 0.2483], ["H", 0.6667, 0.1667, 0.2483], ["H", 0.8333, 0.5, 0.2483], ["H", 0.0, 0.8333, 0.2483], ["H", 1.0, 0.3333, 0.2483], ["O", 0.6741, 0.832, 0.962], ["N", 0.0026, 0.1667, 0.847], ["Sc", 0.8059, 0.6116, 0.7595], ["La", 0.3258, 0.5114, 0.6418], ["O", 0.2659, 0.6114, 0.851], ["N", 0.0722, 0.6987, 0.682], ["Sc", 0.1782, 0.6669, 0.7645], ["Sc", 0.6125, 0.4864, 0.7018], ["La", 0.4202, 0.5878, 0.8813], ["La", 0.4668, 0.1511, 0.6471], ["La", 0.6571, 0.6974, 0.8138], ["O", 0.4819, 0.572, 0.9301], ["Sc", 0.6679, 0.5079, 0.6378], ["O", 0.0097, 0.9633, 0.6145], ["O", 0.1823, 0.9313, 0.922], ["N", 0.5831, 0.3482, 0.8497], ["N", 0.6612, 0.4956, 0.9732], ["N", 0.7913, 0.5225, 0.7213], ["O", 0.0418, 0.0834, 0.9084], ["Sc", 0.4859, 0.3975, 0.9383], ["O", 0.7134, 0.1918, 0.8063], ["La", 0.6456, 0.9901, 0.8662], ["O", 0.5536, 0.374, 0.668], ["O", 0.5266, 0.8054, 0.7985], ["La", 0.8783, 0.2833, 0.6375], ["La", 0.923, 0.0471, 0.7472], ["La", 0.2999, 0.1812, 0.713], ["O", 0.133, 0.2793, 0.9609], ["Sc", 0.3217, 0.6511, 0.8124], ["N", 0.1073, 0.2574, 0.7252], ["O", 0.3345, 0.8975, 0.6541], ["N", 0.3157, 0.1582, 0.6177], ["O", 0.7332, 0.0613, 0.9073], ["La", 0.2582, 0.3604, 0.7697], ["Sc", 0.652, 0.0997, 0.7008], ["La", 0.3183, 0.8216, 0.7], ["O", 0.3178, 0.8839, 0.7494], ["O", 0.5525, 0.038, 0.6153], ["N", 0.2384, 0.7872, 0.8028], ["La", 0.1168, 0.735, 0.6363], ["Sc", 0.7687, 0.4727, 0.8765], ["La", 0.8193, 0.8737, 0.6463], ["N", 0.4758, 0.0592, 0.8868], ["O", 0.4932, 0.9652, 0.9589], ["O", 0.6785, 0.346, 0.6184], ["O", 0.3463, 0.3755, 0.8621], ["Sc", 0.7207, 0.3761, 0.8188], ["N", 0.1705, 0.4959, 0.7877], ["Sc", 0.1483, 0.2397, 0.8776], ["Sc", 0.0853, 0.5607, 0.8708], ["O", 0.5983, 0.9341, 0.6755], ["O", 0.8388, 0.6726, 0.6189], ["La", 0.9694, 0.3016, 0.8153], ["O", 0.4644, 0.0964, 0.6997], ["O", 0.2986, 0.6371, 0.9628], ["O", 0.166, 0.7785, 0.8746], ["O", 0.6467, 0.8395, 0.617], ["Sc", 0.0099, 0.1863, 0.6866], ["Sc", 0.3124, 0.8822, 0.9037], ["O", 0.9865, 0.5472, 0.9645], ["La", 0.3069, 0.9654, 0.8353], ["N", 0.2352, 0.1058, 0.8589], ["N", 0.7642, 0.5603, 0.8002], ["N", 0.3222, 0.693, 0.6187], ["Sc", 0.9881, 0.6791, 0.8113], ["Sc", 0.4039, 0.3219, 0.8277], ["La", 0.952, 0.7887, 0.7093], ["O", 0.1501, 0.3224, 0.6149], ["O", 0.1753, 0.14, 0.6734], ["O", 0.0351, 0.1638, 0.7876], ["O", 0.2049, 0.5958, 0.727], ["Sc", 0.2653, 0.4727, 0.7076], ["Sc", 0.4898, 0.8652, 0.638], ["Sc", 0.1406, 0.1483, 0.633], ["O", 0.3328, 0.2677, 0.9129], ["O", 0.8247, 0.6633, 0.8912], ["O", 0.0017, 0.5045, 0.6168], ["La", 0.8539, 0.6004, 0.9349], ["N", 0.911, 0.486, 0.8432], ["N", 0.4252, 0.4384, 0.7228], ["O", 0.9371, 0.1167, 0.6461], ["O", 0.376, 0.2088, 0.9631], ["O", 0.615, 0.777, 0.8571], ["N", 0.8363, 0.257, 0.6834], ["O", 0.9314, 0.4906, 0.9047], ["O", 0.1158, 0.9893, 0.7379], ["La", 0.6234, 0.7883, 0.711], ["O", 0.3966, 0.6541, 0.6835], ["O", 0.8291, 0.2075, 0.9602], ["N", 0.2908, 0.1324, 0.7988], ["O", 0.5185, 0.5122, 0.6166], ["O", 0.1541, 0.4332, 0.8939], ["La", 0.02, 0.8876, 0.8775], ["O", 0.4219, 0.7791, 0.9072], ["Sc", 0.4278, 0.2265, 0.8811], ["La", 0.8686, 0.035, 0.9408], ["La", 0.6215, 0.1582, 0.9304], ["Sc", 0.4809, 0.7484, 0.9435], ["O", 0.4355, 0.5017, 0.8085], ["La", 0.5417, 0.991, 0.7751], ["Sc", 0.092, 0.0756, 0.8209], ["O", 0.1377, 0.3943, 0.6734], ["O", 0.7109, 0.6654, 0.677], ["O", 0.629, 0.3789, 0.9136], ["O", 0.8787, 0.9596, 0.6973], ["O", 0.0227, 0.9762, 0.9633], ["N", 0.6658, 0.9976, 0.7359], ["La", 0.962, 0.4707, 0.7079], ["La", 0.0944, 0.4417, 0.938], ["N", 0.0111, 0.8619, 0.8261], ["Sc", 0.1851, 0.9288, 0.7711], ["Sc", 0.1932, 0.1021, 0.9372], ["N", 0.0173, 0.7105, 0.7648], ["O", 0.7784, 0.7732, 0.7464]]}, "definitions": "The barrier for holes is the channel's valence edge less the insulator's, and that for electrons is the insulator's conduction edge less the channel's. By our own rule, the glass's valence edge passes over one filled level for every 20 anions, which in oxides usually puts it 0.2 to 0.7 eV under the highest, and with nitrogen can put it further. Its conduction edge passes over up to as many empty levels that are spread over fewer than ten atoms.", "run_times": ["r²SCAN and HSE06 on the channel's crystal (4 atoms): 11 s on 16 vCPUs (Intel Xeon).", "melt, quench and vibrations of the glass with PET-MAD, 6 runs (97 atoms): 1,672 to 2,139 s each on 4 vCPUs (AMD EPYC).", "r²SCAN relaxation of the glass in the DFT code, 6 runs (97 atoms): 268 to 889 s each on 16 vCPUs (AMD EPYC).", "levels of the glass in the DFT code, once with HSE06 and twice with dielectric-dependent PBE0, 6 runs (97 atoms): 283 to 752 s each on 16 vCPUs (AMD EPYC).", "melt and quench of the insulator on the channel with PET-MAD, 10 runs (282 atoms): 1,044 to 1,842 s each on 16 vCPUs (AMD EPYC, Intel Xeon).", "r²SCAN relaxation of the stack in the DFT code, 10 runs (372 atoms): 539 to 1,372 s each on 16 vCPUs (AMD EPYC, Intel Xeon)."]}